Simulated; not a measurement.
{"formula": "ZnGeAs2", "space_group": "I-42d", "property": "an insulator's quasiparticle gap, as photoemission measures it", "method": {"name": "G₀W₀, starting from the crystal as relaxed in r²SCAN", "program": "dft", "settings": {"start": "PBE"}, "as_run": ["G₀W₀ from PBE, by the DFT code, on the structure that r²SCAN relaxed in the DFT code, with the screening's full dependence on frequency and without spin–orbit coupling or phonons."], "by_quantity": ["band gap, least direct gap: G₀W₀ from PBE"], "in_general": "One step of many-body perturbation theory corrects a starting functional's band edges for screened exchange and correlation. Excitons, phonons and spin–orbit coupling, which usually lower absorption edges, are left out. Started from r²SCAN it averaged 0.1 eV above 24 simple solids' measured gaps, and started from HSE06 0.3, scattering by 0.2. From r²SCAN, shallow filled d levels left gaps too narrow, by 1.4 eV in CuCl and 0.5 in ZnO, probably partly because our basis is incomplete. The DFT code calculates the quasiparticle levels. Our own scripts extrapolate them in plane waves and k-points, interpolate the corrections onto the crystal's denser bands, and for heavy atoms may estimate spin–orbit coupling from its effect in r²SCAN.", "caveats": ["One step of GW depends on its start. From PBE it usually leaves gaps too narrow, most with shallow filled d levels, or where it more than doubles PBE's gap."]}, "notes": ["G₀W₀ from PBE, by the DFT code, on the structure that r²SCAN relaxed in the DFT code, with the screening's full dependence on frequency and without spin–orbit coupling or phonons."], "caution": "Some of these results are doubtful; see the notes after them.", "values": {"band_gap_by_G₀W₀_from_PBE_in_eV": 0.72, "least_direct_gap_by_G₀W₀_from_PBE_in_eV": 0.72, "excess_of_the_least_direct_gap_over_the_band_gap_by_G₀W₀_from_PBE_in_eV": 0}, "structure": {"cell": {"a": 5.672, "c": 11.203}, "sites": [["Zn", "4a", 0, 0, 0], ["Ge", "4b", 0, 0, 0.5], ["As", "8d", 0.2509, 0.25, 0.125]], "relaxed_in": "r²SCAN", "starting_structure": "a measured one from the Crystallography Open Database"}, "notes_on_the_results": {"notes": ["Band gap by G₀W₀: 0.72 eV, direct, at Γ.", "In PBE, G₀W₀'s two edge states lie 0.19 eV apart. With bare exact exchange in place of PBE's exchange and correlation they would lie 5.4 eV apart, so screening takes back 4.7 eV. The quasiparticles' weights Z are 0.73 at the top and 0.75 at the bottom.", "Convergence: 75 k-points, with the screening and the empty bands cut off at 100 eV, give an unconverged 0.89 eV. Extrapolating the mesh, from 32 and 75 points, changes that by +0.01 eV. Extrapolating the basis, by runs with harder PAW files and cutoffs of up to 260 eV on a coarser mesh, and by a remainder that is fitted to higher cutoffs in small cells, changes it by −0.18 eV. The numerical error is about ±0.06 eV, mostly from the basis.", "So narrow a gap in PBE screens too strongly, and one step of GW from it is unreliable. Spin–orbit coupling narrows r²SCAN's gap by 0.07 eV."], "on_the_method": {"caveats": ["So narrow a gap in PBE screens too strongly, and one step of GW from it is unreliable.", "The numerical error is about ±0.06 eV, mostly from the basis."], "uncertainty_of_the_calculation": {"band gap": "0.06 eV"}}}, "run_times": {"this_calculation": ["G₀W₀@PBE quasiparticle energies with their ground state, 5 runs (8 atoms): from 16 s (4 k-points, 465 bands, 100 eV screening cutoff) to 8.1 min (4 k-points, 1,780 bands, 260 eV screening cutoff) on 4 vCPUs (AMD EPYC), summing to 14 min.", "G₀W₀@PBE quasiparticle energies with their ground state (8 atoms, 75 k-points, 465 bands, 100 eV screening cutoff): 4.3 min on 16 vCPUs (AMD EPYC).", "r²SCAN single point with band energies, 2 runs (8 atoms, 147 k-points): 10 s (bands at 1 k-point) and 25 s (bands at 11 k-points) on 4 vCPUs (Intel Xeon).", "r²SCAN+SOC single point with band energies (8 atoms, 75 k-points, with a search for the band edges over many further k-points): 38 s on 16 vCPUs (Intel Xeon).", "Together these used 2.3 vCPU-hours."]}}